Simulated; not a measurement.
{"formula": "Mg4CoIn", "space_group": "Immm", "property": "plasma frequency and Fermi velocity", "method": {"name": "r²SCAN", "program": "The DFT code and BoltzTraP2 26.3.1", "known_error": "In our tests on 28 metals, its plasma frequencies missed the measured ones by 13% in the median and were mostly too high, most of all in the magnets Fe and FeSn, at 1.7 and 2.6 times the measured."}, "notes": ["BoltzTraP2 interpolated the bands from 2482 irreducible k-points. The sums over the Fermi surface are at 300 K, without spin–orbit coupling, averaged over magnetic domains. The plasma frequency is Drude's, unscreened. All electrons are taken to have one mean free path λ, which isn't calculated. Correlations that make electrons heavier are left out.", "These are the figures of the magnetic order that is given, and can change much with that order.", "The remaining notes are on the crystal's structure and ground state.", "r²SCAN puts the magnetic metals Cr, Fe and Co too low in energy beside many of their compounds, so one that has been made can seem unstable, most of all where that element is among its competing phases.", "r²SCAN can give a metal moments that are too large, or that the real one lacks, and can choose the wrong order."], "caution": "The crystal's structure or ground state is in some doubt; see the notes after the results.", "values": {"plasma_frequency_eV": 2.77, "rms_fermi_velocity_1e5_m_per_s": 5.32, "resistivity_times_mean_free_path_1e-16_ohm_m2": 37.1, "lowest_plasma_frequency_eV": 2.36, "highest_plasma_frequency_eV": 3.14, "resistivity_times_mean_free_path_along_best_axis_1e-16_ohm_m2": 29.0, "resistivity_times_mean_free_path_along_worst_axis_1e-16_ohm_m2": 52.1}, "structure": {"cell": {"a": 4.957, "b": 7.201, "c": 13.648}, "sites": [["Mg", "4g", 0, 0.3014, 0], ["Mg", "4i", 0, 0, 0.1735], ["Mg", "8l", 0, 0.2576, 0.3732], ["Co", "4e", 0.2605, 0, 0], ["In", "4j", 0.5, 0, 0.3115]], "relaxed_in": "r²SCAN", "starting_structure": "a calculated one from the Alexandria database"}, "ground_state": {"method": "r²SCAN", "program": "dft", "energy_above_hull_meV_per_atom": 58, "magnetic_order": "antiferromagnetic"}, "notes_on_the_results": {"notes": ["The plasma frequency is 3.14 eV along a, 2.76 along b and 2.36 along c, with a root mean square of 2.77. On their own k-mesh, these sums have 0.21 states per eV and atom at the Fermi level.", "The resistivity times λ is 29.0 × 10⁻¹⁶ Ω m² along a, 36.7 along b and 52.1 along c, with a harmonic mean of 37.1.", "The remaining notes are on the crystal's structure and ground state.", "In its magnetic order, a distortion shifts atoms by up to 0.02 Å, which is averaged out in the structure that is given."]}, "run_times": {"this_property": ["r²SCAN single point with band energies, 14 runs (24 atoms, 240 k-points, spin-polarised): from 56 s (bands at 53 k-points) to 3.0 min (bands at 320 k-points) on 16 vCPUs (AMD EPYC), summing to 31 min.", "BoltzTraP2, band interpolation and Boltzmann transport, 5 runs (24 atoms, 22 bands): from 5 s (53 irreducible k-points) to 45 s (2,482 irreducible k-points) on 4 vCPUs (AMD EPYC), summing to 77 s.", "Together these used 8.3 vCPU-hours."]}}